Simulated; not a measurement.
{"formula": "MgAl2TeS6", "space_group": "C2/c", "property": "orbital make-up of the electronic states", "method": {"name": "r²SCAN, with Löwdin's projections of the states", "program": "our DFT code", "known_error": "In our tests on 61 crystals, our DFT code and VASP agreed within 0.05 eV on a centre and 1 point on a share nine times in ten, but another choice of orbitals often changes a share by 10 to 60% of itself, and typically moves a centre by 0.1 eV, or by 0.3 for an early metal's d and 0.7 for a metal's p."}, "notes": ["Our DFT code projects the states on free atoms' orbitals, made orthogonal by Löwdin's method, and our own script averages over energy, so counts and shares are approximate.", "A shell's centre is the mean energy of the middle 80% of its filled states, over all its element's atoms, and its marks are the means around their 10% and 90% points. Its count includes its share of the bonds, so a formally empty shell has one too.", "Energies are from the valence-band top, and states are counted down to −17 eV. A shell may have gaps between its marks, so its centre is a mean and needn't be a level. Weight in a distant band can pull a mark far out, and the centre too.", "The shares of the highest filled and the lowest empty state are means over any states that are degenerate with them. Those within 0.3 eV can differ, since a flatter band nearby can outweigh that state.", "The rest of the states lies in shells that aren't named, such as most elements' outer s, or in no orbital, as between the atoms. Most metals' empty p shells aren't projected on, so their neighbours' counts and shares take in part of that weight.", "These states are calculated without spin–orbit coupling, which would split Te 5p.", "The remaining notes are on the crystal's structure and ground state.", "The gap in r²SCAN is typically 20 to 30% too narrow, by our tests."], "structure": {"cell": {"a": 12.347, "b": 10.736, "c": 6.716, "beta": 103.91}, "sites": [["Mg", "4e", 0, 0.097, 0.25], ["Al", "8f", 0.1971, 0.4074, 0.248], ["Te", "4e", 0, 0.7339, 0.25], ["S", "8f", 0.1082, 0.0951, 0.6358], ["S", "8f", 0.1354, 0.2234, 0.112], ["S", "8f", 0.1393, 0.4331, 0.5367]], "relaxed_in": "r²SCAN", "starting_structure": "a calculated one from the Alexandria database"}, "values": {"filled_shells": {"Al 3p": {"electrons_per_atom": 1.6, "centre_eV": null, "lower_mark_eV": null, "upper_mark_eV": -1.8}, "Te 5s": {"electrons_per_atom": 1.9, "centre_eV": -11.48, "lower_mark_eV": -14.8, "upper_mark_eV": -3.9}, "Te 5p": {"electrons_per_atom": 3.0, "centre_eV": null, "lower_mark_eV": null, "upper_mark_eV": -2.2}, "S 3p": {"electrons_per_atom": 4.8, "centre_eV": -2.41, "lower_mark_eV": -5.2, "upper_mark_eV": -0.6}}, "shares_within_0.3_eV_of_the_valence_band_top_percent": {"S 3p": 92, "Te 5p": 2, "Te 5s": 2, "Al 3p": 2, "the rest": 3}, "shares_within_0.3_eV_of_the_conduction_band_bottom_percent": {"Te 5p": 44, "S 3p": 33, "Al 3p": 8, "Te 5s": 1, "the rest": 14}, "shares_of_the_highest_filled_state_percent": {"S 3p": 93, "Te 5p": 2, "Te 5s": 1, "Al 3p": 1, "the rest": 3}, "shares_of_the_lowest_empty_state_percent": {"Te 5p": 45, "S 3p": 32, "Al 3p": 9, "Te 5s": 1, "the rest": 13}}, "ground_state": {"method": "r²SCAN", "program": "our DFT code", "energy_above_hull_meV_per_atom": 74, "magnetic_order": "none"}, "notes_on_the_results": {"notes": ["Part of Al 3p lies far down, among the s bands, which pull its lower mark down to −12.8 eV, and can pull its centre too, which comes out at −6.51 eV, so neither is given as a value.", "Part of Te 5p lies far down, among the s bands, which pull its lower mark down to −11.1 eV, and can pull its centre too, which comes out at −4.99 eV, so neither is given as a value."]}, "run_times": {"this_property": ["Our DFT code, r²SCAN single point with density of states (20 atoms, 4×4×4 k-mesh, 441-point k-mesh for the density of states): 32 s on 16 vCPUs (AMD EPYC)."]}}